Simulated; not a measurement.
{"fragment": "SiF", "formula": "SiF", "face": "δ-Ni₂Si(100)", "about": "Part of a network of reactions for the thermal atomic layer deposition of Ni2Si on itself. The slab was cut from the crystal at rev-vdW-DF2's lattice (a = 5.016, b = 3.715, c = 7.040 Å), and is 6.9 Å thick, with its lowest 44% of atoms held and Ni outermost. In rev-vdW-DF2 it had the lowest surface energy, by only 1 to 3%, of 57 endings of 9 low-index faces that aren't polar, each in its smallest cell, at chemical potentials midway between those of the film's equilibria with its two neighbouring solids. In rev-vdW-DF2's tests of this slab with Cl, CO and an adatom, a finer k-mesh than the energies' moved an energy of adsorption by up to 0.007 eV (0.5%), a wider cell (where the site was the same) by 0.009 eV (0.7%), and more held layers by 0.07 eV (5.0%), where the percentages are of those energies' mean size. The film is taken to be this form of the crystal, though it may grow in another, or be amorphous.", "method": "Plane-wave PAW DFT. rev-vdW-DF2 made the structures and vibrations, from starts that learned potentials proposed, and r²SCAN+rVV10, optB88-vdW and RPBE are single points on those structures. optB88-vdW is close kin to rev-vdW-DF2, so their agreement shows little, and RPBE has no dispersion, so it binds large fragments too weakly. A star marks what is adsorbed. Each fragment is alone in its cell on a clean face, where a film that grows is crowded and rough. Energies are electronic, with no zero-point energy unless they say so. The slab is Ni48Si24, with its lowest 32 atoms held, in a cell of 1.05 nm² by 22.5 Å, with a dipole correction. Its k-mesh is 2×2 shifted for structures and 3×3 for energies, which are extrapolated from a Gaussian smearing of 0.2 eV. Each energy had a search for lower electronic states. rev-vdW-DF2's also tested for a magnet, and the other methods have spin only where it found one. Free molecules and solids were relaxed in rev-vdW-DF2 too, in cells and meshes of their own, and each method has one cutoff for them and the slab. Atoms count as bonded within 1.22 times the sum of their covalent radii plus 0.1 Å, and hollows of different stacking aren't told apart. Wavenumbers are with the slab held still, so by the reduced mass the stretch of a bond to one of its atoms is too low, by up to about half where that atom is much the lighter.", "search": "The learned potential PET-MAD relaxed 40 starts, which were made by docking it at random sites. It then tried 16 changes to the lowest. Another learned potential relaxed 48 more starts. DFT relaxed 5 of the proposed structures.", "known_errors": ["Against 9 binding energies of H, O and small molecules on Ru, Rh and Ir, derived from measurements, the mean absolute error was 0.33 eV (29% of the mean size) in rev-vdW-DF2, 0.49 (43%) in r²SCAN+rVV10, 0.33 (29%) in optB88-vdW and 0.29 (25%) in RPBE. In rev-vdW-DF2, all of them were too strong. RPBE's error is mostly that of NH₃ and two alkanes, which it binds too weakly or not at all. In rev-vdW-DF2, 7 differences between them of over 0.2 eV (0.61 on average) were 25% off, and 100% had the right sign. So rev-vdW-DF2 missed our pass mark (0.2 eV and 25%, with differences under 50% off and 85% right in sign). Trends between faces are barely tested. No measured case had a halogen, a precursor or a large ligand, or was on Mo or a compound.", "A random 75 early fragments were searched again, about three times as hard and from another seed. In rev-vdW-DF2 that found a state over 0.1 eV lower (3% of a mean formation energy) in 6 of them, by at most 0.8 eV. The larger ones among them had had about 50 to 65 starts on PET-MAD, where later ones have 112."], "first_starts_that_became_something_else_on_PET-MAD": {"F* + Si*": 1}, "formation_energy_eV": {"reaction": "HF(g) + SiH4(g) → SiF* + 2.5 H2(g)", "rev-vdW-DF2": -1.98, "r²SCAN+rVV10": -1.96, "optB88-vdW": -1.92, "RPBE": -1.69, "range": "0.29 eV, 15% of their mean size (0.06 eV without RPBE)", "signs": "agree"}, "in_rev-vdW-DF2": {"bonded": "Si to 4 Ni and 1 Si", "bonds_to_the_slab_Å": {"Si2–Ni(s)": [2.34, 2.35, 2.46, 2.46], "Si2–Si(s)": [2.46]}, "own_bonds_Å": {"F1–Si2": 1.61}, "bader_charge_e": 0.14, "bader_charges_e": {"F1": -0.86, "Si2": 1.0}, "work_function_eV": {"clean": 4.95, "with_it": 5.36}, "d_band_centre_of_the_bonded_atoms_when_clean_eV": -1.48, "largest_move_of_a_slab_atom_Å": 0.75, "wavenumbers_cm-1": "85 107 165 219 243 832", "poses_and_their_eV_above_it_on_the_structures_mesh": [["Si to 4 Ni and 1 Si", 0.0], ["Si to 3 Ni and 1 Si", 0.05], ["Si to 4 Ni and 3 Si", 0.05]], "structure_Å": "F1 0.00 0.00 2.62; Si2 -0.32 -0.34 1.07; Si(s) -0.43 -0.46 -1.38; Ni(s) 1.62 -0.68 -0.39; Ni(s) -0.76 1.58 -0.39; Ni(s) -2.42 -0.23 0.04; Ni(s) -0.09 -2.43 0.04"}, "run_times": ["a search for a fragment's poses with the learned potential PET-MAD (74 atoms): 157 s on 16 vCPUs (AMD EPYC).", "relaxations with a learned potential, and not DFT (74 atoms): 7 s on one shared H100.", "rev-vdW-DF2 relaxation of a slab, 6 runs (72 to 74 atoms): 23 to 78 s each on 16 vCPUs (AMD EPYC, Intel Xeon).", "rev-vdW-DF2 single point on a slab, with a search for lower electronic states, 4 runs (72 to 74 atoms): 21 to 435 s each on 16 vCPUs (AMD EPYC).", "r²SCAN+rVV10 single point on a slab, with a search for lower electronic states, 2 runs (72 to 74 atoms): 89 to 117 s each on 16 vCPUs (AMD EPYC).", "optB88-vdW single point on a slab, with a search for lower electronic states, 2 runs (72 to 74 atoms): 32 to 58 s each on 16 vCPUs (AMD EPYC).", "RPBE single point on a slab, with a search for lower electronic states, 2 runs (72 to 74 atoms): 25 to 26 s each on 16 vCPUs (AMD EPYC).", "rev-vdW-DF2 force constants of an adsorbate by finite differences in the DFT code (74 atoms): 305 s on 16 vCPUs (Intel Xeon)."]}